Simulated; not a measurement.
{"formula": "MgNi4Cu", "space_group": "F-43m", "property": "vacancy", "of": {"defect": "Cu vacancy", "ends_as": "Ni on Cu's site beside a vacancy of Ni", "charge": 0}, "method": {"name": "r²SCAN supercell, relaxed in a fixed cell", "program": "dft", "known_error": "In 25 pure metals the vacancy's energy was 0.3 eV from the measured one on average and up to 1.1 eV off; no alloy or metallic compound was checked, and of magnetic compounds only two oxides, whose O vacancies were 0.3 and 0.9 eV too high."}, "notes": ["It is in a ferromagnetic supercell of 48 atoms that repeats every 9.3 Å."], "caution": "Some of these results are doubtful; see the notes after them.", "structure": {"cell": {"a": 6.607}, "sites": [["Mg", "4a", 0, 0, 0], ["Ni", "16e", 0.6247, 0.6247, 0.6247], ["Cu", "4c", 0.25, 0.25, 0.25]], "relaxed_in": "r²SCAN", "starting_structure": "a calculated one from the Alexandria database"}, "values": {"formation_energy_with_its_atom_put_in_its_element_eV": 1.22, "the_same_with_no_atom_moved_eV": 1.39, "element_as": "fcc Cu (space group Fm-3m)", "change_of_net_moment_muB": 1.5}, "ground_state": {"method": "r²SCAN", "program": "dft", "energy_above_hull_meV_per_atom": 87, "magnetic_order": "ferromagnetic", "kind_of_order_is_decided_in_this_method": false}, "notes_on_the_results": {"notes": ["Relaxing moves the nearest atoms: 12 Ni by up to 2.67 Å inwards; 4 Mg by under 0.01 Å on average. One Ni atom moves into the empty site and leaves its own, so the defect is an antisite beside a vacancy of Ni. The distances that shorten by 0.4 Å or more, to under 3.6 Å, are 1 Mg–Ni from 5.42 to 2.80 Å, 1 Mg–Ni from 4.29 to 2.86 Å, 2 Ni–Ni from 5.22 to 2.69 Å, 4 Ni–Ni from 4.05 to 2.70 Å and 2 Ni–Ni from 4.67 to 2.70 Å.", "A learned potential (PET-OMat) gave DFT its first guess. It also pushed the atoms around this vacancy to look for other minima, and the lowest that it reached in that way led DFT to the form that counts. Such a search can miss a still lower one. Also relaxed: the same site from its first guess, 0.18 eV higher (its largest move is Mg's 0.05 Å).", "The crystal lies above a mixture that has elemental Cu, so Cu's chemical potential in it may be above the element's, which would raise the energy by as much.", "The remaining notes are on the crystal's structure and ground state.", "The magnetic order is undecided, since the lowest states are too close to rank with confidence. DFT often gives a metal weak moments that the real one lacks, so this one's may not be real."]}, "run_times": {"this_property": ["The learned potential PET-OMat, relaxations of a supercell with a vacancy (47 atoms, 1 defect position): 27 s on 16 vCPUs (AMD EPYC).", "r²SCAN relaxation in a fixed cell, 5 runs (3×3×3 k-mesh, spin-polarised, 4 steps): from 54 s to 4.8 min (both of those: 47 atoms) on 16 vCPUs, summing to 11 min.", "r²SCAN single point, 3 runs (6 atoms, spin-polarised): from 4 s (6×6×6 k-mesh) to 12 s (12×12×12 k-mesh) on 4 vCPUs (AMD EPYC), summing to 20 s.", "r²SCAN single point, 4 runs (47 atoms, spin-polarised): from 56 s to 11 min (both of those: 6×6×6 k-mesh) on 16 vCPUs, summing to 15 min.", "Together these used 7.0 vCPU-hours.", "Its runs, timed or not, include those on the perfect crystal, but not any shared ones behind its element's energy."]}}